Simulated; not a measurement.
{"formula": "Sr2ZnGa", "space_group": "P4/mmm", "property": "orbital make-up of the electronic states", "method": {"name": "r²SCAN, with Löwdin's projections of the states", "program": "our DFT code", "known_error": "In our tests on 61 crystals, our DFT code and VASP agreed within 0.05 eV on a centre and 1 point on a share nine times in ten, but another choice of orbitals often changes a share by 10 to 60% of itself, and typically moves a centre by 0.1 eV, or by 0.3 for an early metal's d and 0.7 for a metal's p."}, "notes": ["Our DFT code projects the states on free atoms' orbitals, made orthogonal by Löwdin's method, and our own script averages over energy, so counts and shares are approximate.", "A shell's centre is the mean energy of the middle 80% of its filled states, over all its element's atoms, and its marks are the means around their 10% and 90% points. Its count includes its share of the bonds, so a formally empty shell has one too.", "In our tests against measurement (in arXiv:1505.05245 and arXiv:2007.11150), r²SCAN put the d states of Zn and Cd 1.6 to 3.2 eV too high.", "Energies are from the Fermi level, and states are counted down to −17 eV. A shell may have gaps between its marks, so its centre is a mean and needn't be a level. Weight in a distant band can pull a mark far out, and the centre too.", "Densities of states are of both spins, and are converged to about 5%, except beside narrow peaks and in dips. Those at the Fermi level are averaged over about 0.1 eV, so beside a steep edge they take in its tail.", "The rest of the states lies in shells that aren't named, such as most elements' outer s, or in no orbital, as between the atoms. Most metals' empty p shells aren't projected on, so their neighbours' counts and shares take in part of that weight.", "The empty d shell of Sr is projected on for the shares, and not for the counts.", "The d shell of Sr is wide enough to take in part of the neighbours' states, so its weight at the Fermi level can be too high."], "structure": {"cell": {"a": 3.856, "c": 7.87}, "sites": [["Sr", "2g", 0, 0, 0.2511], ["Zn", "1c", 0.5, 0.5, 0], ["Ga", "1d", 0.5, 0.5, 0.5]], "relaxed_in": "r²SCAN", "starting_structure": "a calculated one from the Alexandria database"}, "values": {"filled_shells": {"Zn 3d": {"electrons_per_atom": 10.0, "centre_eV": -7.18, "lower_mark_eV": -7.2, "upper_mark_eV": -7.1}, "Ga 4s": {"electrons_per_atom": 1.7, "centre_eV": -5.64, "lower_mark_eV": -6.6, "upper_mark_eV": -3.5}, "Ga 4p": {"electrons_per_atom": 2.8, "centre_eV": -1.04, "lower_mark_eV": -2.8, "upper_mark_eV": -0.2}}, "states_at_the_fermi_level_per_eV_per_atom": 0.65, "mean_states_per_eV_per_atom_in_ranges_from_the_fermi_level": {"−1.5 to 0 eV": 0.69, "−0.3 to 0 eV": 0.69, "0 to 0.3 eV": 0.57, "0 to 1.5 eV": 0.51}, "shares_at_the_fermi_level_percent": {"Sr 4d": 44, "Ga 4p": 37, "Ga 4s": 2, "the rest": 17}, "states_at_the_fermi_level_per_eV_per_atom_of_its_element": {"Sr 4d": 0.57, "Zn 3d": 0.005, "Ga 4s": 0.047, "Ga 4p": 0.96}}, "ground_state": {"method": "r²SCAN", "program": "our DFT code", "energy_above_hull_meV_per_atom": 74, "magnetic_order": "none"}, "notes_on_the_results": {"notes": ["Within 1.5 eV of the Fermi level the density of states, per eV and atom and averaged over about 0.1 eV, is highest (0.99) at −0.75 eV. It stays above half of that from −1.38 to +0.23 eV. Within 1.5 eV of the Fermi level it is lowest (0.38) at the lower end of that range.", "The remaining notes are on the crystal's structure and ground state.", "Another structure of this formula, one from Alexandria in space group P2_1/m, lies 58 meV per atom below the crystal."]}, "run_times": {"this_property": ["Our DFT code, r²SCAN single point with density of states, 2 runs (4 atoms, 405 k-points, 2,601-point k-mesh for the density of states): 27 to 29 s each on 4 vCPUs (Intel Xeon).", "Of these, the runs added for the analysis of the shells (methods run: r²SCAN) used 1.9 vCPU-minutes.", "Of these, the runs added for the analysis of the Fermi level (methods run: r²SCAN) used 1.8 vCPU-minutes.", "A calculation may also rest on runs that weren't added for it."]}}